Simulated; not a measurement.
{"formula": "Bi12TiO20", "space_group": "I23", "property": "the elastic constants, and the bulk, shear and Young's moduli", "method": {"name": "small strains, starting from the crystal as relaxed in PBE", "program": "our DFT code", "run_in": "PBE", "as_run": ["Our DFT code strained the relaxed crystal, in PBE."], "in_general": "The cell is strained slightly along each independent direction, its atoms are relaxed, and the elastic constants are read from the stresses, in the ground state's own method and magnetic order. The moduli are Hill's means for a dense polycrystal at 0 K. They say how a perfect crystal gives at first, and nothing of when it yields or breaks. Our DFT code, VASP or ABINIT gives the forces and stresses, and our own scripts fit the constants to them. Outside our DFT code they also relax the atoms, and they correct VASP's stress for its cutoff."}, "notes": ["Our DFT code strained the relaxed crystal, in PBE."], "structure": {"cell": {"a": 10.354}, "sites": [["Bi", "24f", 0.0161, 0.1781, 0.3181], ["Ti", "2a", 0, 0, 0], ["O", "8c", 0.1937, 0.1937, 0.1937], ["O", "8c", 0.3973, 0.3973, 0.3973], ["O", "24f", 0.0113, 0.3681, 0.7462]], "relaxed_in": "PBE", "starting_structure": "a calculated one from the Materials Project"}, "values": {"bulk_modulus_in_GPa": 49, "shear_modulus_in_GPa": 26, "Young's_modulus_in_GPa": 66}, "notes_on_the_results": {"notes": ["Elastic constants in GPa (atoms relaxed under strains of about 1%): C₁₁ = 102, C₁₂ = 22.6, C₄₄ = 19.5.", "A polycrystal, by Hill's mean: bulk modulus 49.2 GPa, shear modulus 26.0 GPa, Young's modulus 66.4 GPa, Poisson's ratio 0.27."]}, "run_times": {"this_calculation": ["Our DFT code, PBE relaxation in a fixed cell for the elastic constants, 3 runs (33 atoms, 32 k-points): from 10 s (1 step) to 79 s (9 steps) on 16 vCPUs (AMD EPYC), summing to 2.4 min."]}}